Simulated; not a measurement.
{"material": "amorphous Zr₅₀Mo₃₉Ni₁₁", "family": "amorphous metals", "design": {"base": "Zr", "second": "Mo", "second_percent": 39, "third": "Ni", "third_percent": 11, "fourth": null, "fourth_percent": 0}, "nominal_atomic_percent": {"Mo": 39.0, "Ni": 11.0, "Zr": 50.0}, "method": "One cell of this glass, which learned potentials quenched from the melt and DFT then relaxed. One cell's values scatter about the glass's. So fast a quench leaves more disorder than a real glass has, and the composition may really crystallise or unmix. VASP then calculated the cells in r²SCAN at one k-point, without spin. A cell counts as relaxed if no force is over 0.15 eV/Å. For the moduli, our DFT code relaxed the atoms of this cell further, to a tolerance of 0.01 eV/Å, in r²SCAN at one k-point, at VASP's volume and with spin treated as in VASP. No atom moved by more than 0.07 Å. Our DFT code then relaxed the atoms again under each of six strains, at ±1%. A cell gives no moduli if an atom then moves by over 0.15 Å. One k-point is coarse for a metal, so a finer mesh could move the moduli either way. The moduli are Voigt's averages, an upper bound. Neighbours are counted within the mean of their solid-angle shells, and their means are over the atoms. The mean bond length averages each kind of bond's median. The formation energy is from the elements' crystals and molecules, whose runs had their own cutoff and k-meshes, with no correction.", "check_against_measurements": {"summary": "Against measurements on amorphous metals, this method's mean error, and its root-mean-square error in a change, were: density 3% high and 9% (31 cases); Young's modulus 9% low and 17% (58 cases, and 2 with no value). Over amorphous materials of all sorts, they were 1% high and 2% for 50 bond lengths, and 1% high and 13% for 53 coordination numbers. No formation energy or thermal conductivity was compared. Magnetisations were compared almost only for alloys rich in Fe, Co and Ni. The spins start parallel, so a dilute alloy can keep a moment here and really be no ferromagnet, as Co₄₅Y₅₅ did, with 0.12 T. Moduli for which DFT relaxed the atoms under strain, as here, weren't compared with measurements. In those that were, a learned potential proposed how the atoms shift, which relaxes them less fully, and so gives stiffer values. So this record's method is probably further below measured moduli, on average, than that comparison shows.", "properties": {"density": {"bar": "missed, with an error in a change of 9%, against a bar of 5.5% and 80% for predicting no change", "least_change_taken_as_resolved": "10%"}, "Young's modulus": {"bar": "unchecked", "least_change_taken_as_resolved": "22%"}}}, "atoms_in_the_cell": {"Mo": 39, "Ni": 11, "Zr": 50}, "density_g_per_cm3": 7.88, "youngs_modulus_gpa": 63.858, "mean_coordination": 12.52, "mean_bond_length_angstrom": 3.025, "formation_energy_ev_per_atom": 0.066, "bulk_modulus_gpa": 136.592, "shear_modulus_gpa": 22.452, "failures": [], "structure_from_the_learned_potential": {"cubic_cell_side_angstrom": 12.359, "positions_angstrom": {"Mo": [[1.752, 3.358, 5.967], [6.153, 5.418, 11.522], [10.624, 8.425, 2.693], [8.237, 0.435, 3.281], [7.131, 11.791, 7.233], [0.282, 11.898, 8.538], [3.912, 4.6, 5.642], [11.49, 11.455, 6.198], [11.243, 6.09, 2.954], [11.944, 1.336, 10.754], [0.629, 5.36, 1.089], [10.884, 6.558, 5.63], [4.182, 2.052, 4.745], [10.031, 10.657, 3.754], [6.54, 2.906, 10.401], [9.669, 9.512, 0.533], [8.738, 4.85, 3.225], [6.577, 1.053, 5.367], [1.583, 12.199, 10.955], [7.065, 0.467, 9.975], [11.036, 6.636, 8.287], [9.174, 0.112, 5.879], [7.859, 3.984, 0.534], [5.136, 3.474, 0.393], [8.452, 11.071, 11.414], [8.801, 2.6, 4.922], [5.134, 11.523, 8.824], [5.983, 11.008, 11.946], [11.628, 9.264, 8.05], [3.86, 1.905, 1.698], [0.041, 4.71, 7.216], [9.25, 2.518, 2.141], [1.707, 9.924, 0.359], [8.521, 7.11, 7.664], [7.344, 10.702, 4.717], [12.189, 10.215, 1.929], [5.689, 8.925, 3.844], [2.596, 0.67, 3.477], [2.751, 11.813, 8.624]], "Ni": [[0.479, 11.329, 4.1], [3.57, 11.623, 0.808], [4.45, 6.621, 7.277], [6.381, 3.455, 5.996], [3.971, 6.707, 3.164], [4.26, 4.349, 3.095], [2.166, 7.567, 11.972], [11.825, 2.354, 1.577], [10.86, 6.043, 10.826], [6.359, 7.357, 9.153], [2.906, 4.745, 8.002]], "Zr": [[10.726, 4.211, 0.271], [11.326, 3.832, 4.287], [8.494, 5.343, 10.076], [9.418, 9.494, 6.573], [1.245, 9.083, 9.741], [6.201, 5.783, 5.0], [5.322, 11.958, 2.821], [3.898, 6.876, 10.088], [12.271, 8.709, 4.865], [7.256, 9.859, 9.157], [6.296, 6.192, 1.984], [6.375, 8.626, 6.483], [1.577, 6.999, 7.462], [8.463, 7.635, 4.242], [4.155, 0.974, 11.072], [11.525, 10.841, 11.232], [3.821, 10.027, 10.943], [6.77, 8.239, 11.63], [8.033, 2.27, 7.941], [9.006, 6.719, 0.765], [11.916, 7.783, 12.313], [3.341, 5.518, 0.741], [1.032, 0.305, 1.25], [1.721, 3.28, 2.915], [9.07, 4.796, 6.501], [6.904, 1.055, 0.61], [11.357, 0.967, 3.877], [3.516, 7.97, 5.215], [3.84, 3.927, 10.183], [9.793, 11.962, 8.774], [10.963, 3.711, 9.358], [9.196, 1.89, 11.091], [4.469, 8.781, 1.33], [9.703, 8.457, 10.06], [1.544, 2.359, 8.882], [4.719, 1.873, 7.704], [11.208, 2.014, 6.959], [4.502, 11.341, 5.816], [4.011, 9.034, 8.138], [6.389, 2.971, 3.064], [1.692, 0.7, 6.114], [6.057, 4.919, 8.169], [1.559, 7.696, 2.306], [2.638, 10.32, 3.271], [7.554, 9.915, 1.944], [1.616, 2.92, 12.138], [1.671, 10.113, 6.576], [1.041, 5.503, 10.318], [1.378, 5.773, 4.628], [10.057, 12.338, 1.174]]}}, "structure_relaxed_by_dft": {"cubic_cell_side_angstrom": 12.355, "positions_angstrom": {"Mo": [[1.741, 3.274, 5.899], [6.211, 5.379, 11.428], [10.486, 8.313, 2.771], [8.24, 0.414, 3.219], [7.132, 11.75, 7.264], [0.264, 11.918, 8.588], [3.874, 4.568, 5.513], [11.5, 11.441, 6.262], [11.409, 6.016, 2.915], [11.995, 1.412, 10.603], [0.637, 5.341, 0.983], [10.847, 6.457, 5.512], [4.221, 1.983, 4.692], [9.992, 10.599, 3.679], [6.521, 2.968, 10.284], [9.643, 9.53, 0.6], [8.872, 4.92, 3.138], [6.622, 1.026, 5.318], [1.621, 12.185, 10.956], [7.029, 0.47, 9.885], [11.022, 6.648, 8.278], [9.195, 0.115, 5.818], [7.9, 3.968, 0.437], [5.098, 3.49, 0.376], [8.397, 11.123, 11.46], [8.855, 2.581, 4.916], [5.228, 11.291, 8.911], [5.985, 11.005, 11.901], [11.478, 9.312, 8.146], [3.907, 1.78, 1.631], [0.025, 4.705, 7.241], [9.317, 2.595, 2.216], [1.586, 9.951, 0.427], [8.571, 7.132, 7.577], [7.311, 10.677, 4.706], [12.067, 10.271, 1.974], [5.647, 8.947, 3.872], [2.414, 0.882, 3.395], [2.799, 11.767, 8.621]], "Ni": [[0.479, 11.185, 4.191], [3.516, 11.726, 0.838], [4.357, 6.603, 7.285], [6.328, 3.43, 5.908], [3.889, 6.577, 3.222], [4.401, 4.279, 2.976], [2.101, 7.586, 12.011], [11.975, 2.482, 1.859], [10.862, 6.032, 10.861], [6.388, 7.321, 9.205], [2.816, 4.728, 7.864]], "Zr": [[10.83, 4.054, 0.174], [11.411, 3.76, 4.338], [8.521, 5.367, 9.928], [9.378, 9.561, 6.462], [1.141, 9.083, 9.816], [6.105, 5.825, 5.0], [5.354, 12.018, 2.874], [3.843, 6.848, 10.137], [12.185, 8.667, 4.927], [7.53, 9.789, 9.093], [6.316, 6.175, 1.989], [6.347, 8.601, 6.6], [1.506, 7.021, 7.583], [8.361, 7.57, 4.331], [4.226, 1.026, 10.917], [11.442, 10.914, 11.254], [3.706, 10.051, 11.04], [6.632, 8.266, 11.611], [8.04, 2.28, 7.858], [8.961, 6.643, 0.655], [11.868, 7.82, 0.025], [3.372, 5.63, 0.711], [0.895, 0.355, 1.169], [1.909, 3.564, 2.911], [9.079, 4.788, 6.504], [6.904, 1.139, 0.552], [11.399, 0.873, 3.914], [3.492, 8.025, 5.197], [3.824, 3.961, 10.071], [9.798, 11.994, 8.724], [10.911, 3.71, 9.323], [9.21, 1.822, 10.991], [4.357, 8.73, 1.4], [9.719, 8.399, 10.247], [1.595, 2.352, 8.885], [4.762, 1.797, 7.705], [11.27, 1.962, 7.013], [4.522, 11.323, 5.884], [3.939, 8.972, 8.226], [6.469, 2.965, 3.046], [1.77, 0.63, 6.135], [6.03, 4.973, 8.092], [1.492, 7.756, 2.378], [2.67, 10.485, 3.264], [7.476, 9.816, 1.927], [1.779, 2.925, 12.123], [1.646, 10.061, 6.659], [0.994, 5.493, 10.354], [1.383, 5.829, 4.796], [10.066, 0.035, 1.203]]}}, "run_times": ["tight r²SCAN relaxation in our DFT code, 6 runs (100 atoms): 52 to 245 s each on 16 vCPUs (AMD EPYC, Intel Xeon).", "r²SCAN relaxations in our DFT code at a strain of each sign, 23 runs (100 atoms): 96 to 357 s each on 16 vCPUs (AMD EPYC, Intel Xeon)."]}